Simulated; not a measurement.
{"formula": "Pa6NpN12", "space_group": "R-3", "property": "Mössbauer parameters", "of": {"nucleus": "237Np"}, "method": {"name": "r²SCAN", "program": "dft", "known_error": "In our tests its isomer shifts missed 6 measured ones by 6 mm/s on average, of a range of 92."}, "notes": ["The parameters are for atoms at rest. They are calculated with harder PAW data than usual. Velocities are for the γ ray of 59.54 keV. The coupling is eQVzz, for the ground level's tabulated quadrupole moment Q of +3886 mb (Stone, IAEA, INDC(NDS)-0833, 2021).", "The isomer shift is against NpAl₂, from the density at the nucleus by a straight line that is fitted to the measured shifts of 6 sites. So few sites, of which only one is in a metal, make the known error itself unsure. The one of Np(VI) was missed by 16 mm/s when it was left out of the fit. We haven't compared this nucleus's calculated couplings with measured ones.", "Spin–orbit coupling is left out, which can move the gradients at and beside Pa and Np. In our tests it moved some heavy elements' by next to nothing, and Bi's in Bi₂Se₃ by over half.", "The gradients are those of the magnetic state, whose order, uneven filling of the orbitals or slight distortion can give a site a gradient or an asymmetry that the structure's symmetry forbids.", "The remaining notes are on the crystal's structure and ground state.", "Few compounds of Pa have been made, so a missing competing phase is likelier than usual.", "A partly filled 5f shell has several states in r²SCAN, and a calculation can end in one that is up to 0.1 eV per atom above the lowest, with another gap and another ranking of the magnetic orders.", "The ground state's moments on neptunium are the spins alone, without the orbital moments that spin–orbit coupling brings. The real moments on neptunium, and their order, may be quite different, or they may vanish.", "r²SCAN puts the filled 5f levels of neptunium too high and the empty ones too low, so the real gap may be much wider than r²SCAN's.", "With spin–orbit coupling a gap in r²SCAN is usually too narrow, so it needn't be nearer the real one than the gap without.", "r²SCAN can choose the wrong magnetic order, or give one to a crystal that really has none."], "caution": "The crystal's structure or ground state is in some doubt; see the notes after the results.", "structure": {"cell": {"a": 10.048, "c": 9.432}, "sites": [["Pa", "18f", 0.0477, 0.2558, 0.6558], ["Np", "3a", 0, 0, 0], ["N", "18f", 0.0329, 0.2252, 0.4005], ["N", "18f", 0.0401, 0.2075, 0.895]], "relaxed_in": "r²SCAN", "starting_structure": "a calculated one from the Alexandria database"}, "values": {"sites": {"Np": {"isomer_shift_mm_per_s": -50, "quadrupole_coupling_mm_per_s": null}}}, "ground_state": {"method": "r²SCAN", "program": "dft", "energy_above_hull_meV_per_atom": 0, "magnetic_order": "antiferromagnetic"}, "notes_on_the_results": {"notes": ["At Np the calculation gives a quadrupole coupling eQVzz of +122.47 mm/s, from Vzz = +62.6 along c and η = 0, with Vzz in 10²¹ V/m².", "No quadrupole coupling is given as a value, since the f shell may be partly filled, and this calculation can't be relied on for which of its orbitals are filled.", "No hyperfine field is given, since at Np it usually comes mostly from the 5f electrons' orbital moment, which needs spin–orbit coupling.", "The remaining notes are on the crystal's structure and ground state.", "The ground state's band edges weren't searched for again with spin–orbit coupling, so its gap with that may be too wide."]}, "run_times": {"this_property": ["r²SCAN single point with electric field gradients (38 atoms, 80 k-points, spin-polarised, 800 eV cutoff): 2.5 min on 16 vCPUs (Intel Xeon)."]}}